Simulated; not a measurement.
{"formula": "Cd2I3Br", "space_group": "Pmm2", "property": "refractive index and optical absorption", "method": {"name": "r²SCAN+rVV10 by independent particles, moved to HSE06's gap, without excitons, local fields, phonons or spin–orbit coupling", "program": "dft", "known_error": "In our tests on 54 crystals with direct gaps over 1.2 eV, it missed the refractive index measured below the gap by 3% on average, while Abbe numbers were about a quarter too high, and absorption near the edge was often only half the measured."}, "notes": ["Local fields would lower the index and the absorption most for light polarised perpendicular to its layers. In our tests on four layered semiconductors, that index less the one within the layers was 0.2 to 0.6 too high, so a large birefringence may be half the real one, and a small one many times too small or of the wrong sign. If p, d or f levels of I form a band edge, spin–orbit coupling mixes them, which can shrink the spread between polarisations.", "The onsets share the error of HSE06's gap. In our tests on 31 oxides and halides of Zn, Cd, Ga, In, Ge, Sn or Sb, HSE06's gap was nearly always narrower than the measured one, by 0.55 eV on average.", "The remaining notes are on the crystal's structure and ground state.", "The gap of a halide in r²SCAN+rVV10 is typically 25 to 35% too narrow, by our tests.", "With spin–orbit coupling a gap in r²SCAN+rVV10 is usually too narrow, so it needn't be nearer the real one than the gap without."], "caution": "Some of these results are doubtful; see the notes after them.", "structure": {"cell": {"a": 4.312, "b": 4.38, "c": 12.226}, "sites": [["Cd", "1a", 0, 0, 0], ["Cd", "1d", 0.5, 0.5, 0.4797], ["I", "1b", 0, 0.5, 0.3345], ["I", "1b", 0, 0.5, 0.858], ["I", "1c", 0.5, 0, 0.6231], ["Br", "1c", 0.5, 0, 0.1242]], "relaxed_in": "r²SCAN+rVV10", "starting_structure": "a calculated one from the Open Quantum Materials Database"}, "values": {"refractive_index_at_long_wavelengths": 2.04, "electronic_permittivity": 4.17, "refractive_index_at_589_nm": 2.13, "refractive_index_at_589_nm_by_polarisation": {"along a": 2.09, "along b": 2.14, "along c": 2.15}, "birefringence_at_long_wavelengths": 0.058, "birefringence_at_589_nm": 0.066, "abbe_number": 16, "onset_of_direct_absorption_at_1_per_μm_eV": 3.16, "onset_above_band_gap_eV": 0.15, "onset_of_direct_absorption_at_10_per_μm_eV": 4.18, "direct_absorption_at_589_nm_per_μm": 0, "efficiency_of_an_ideal_solar_cell_0.5_μm_thick_by_direct_absorption_percent": 3.2}, "ground_state": {"method": "r²SCAN+rVV10", "program": "dft", "energy_above_hull_meV_per_atom": 48, "magnetic_order": "none"}, "notes_on_the_results": {"notes": ["Every transition is moved up by 0.59 eV, which makes the least direct gap 3.01 eV, as in HSE06. That is also its band gap.", "The transition across r²SCAN+rVV10's least direct gap, at Γ, is allowed: its Kane energy 2|p|²/m is 1.30 eV, as a mean over polarisations (3.9 along a, 0.00 along b and 0.00 along c). Another strong transition lies only 0.13 eV higher, and isn't counted.", "Some polarisation reaches 1 per μm at 3.04 eV, and at 3.49 eV all of them do, a spread of 0.45 eV. By axis, it is first reached at 3.04 eV along a, 3.16 eV along b and 3.49 eV along c.", "Up to 10 eV, the mean ε₂, smoothed by 0.1 eV, has peaks of 4.9 at 5.6 eV, 6.6 at 7.5 eV and 6.0 at 8.7 eV.", "Sunlight (AM1.5G) offers 1.8 mA/cm² above the band gap of 3.01 eV, of which a film 500 nm thick on a mirror, with no reflection at its front, absorbs 1.3. With only the radiative loss of a perfect absorber with that gap, a film's efficiency would be 3.2%.", "Spin–orbit coupling, which is left out, narrows the least direct gap by 0.28 eV, and may move the onsets by as much. The Abbe number would be lower, with the edge so near to blue light."]}, "run_times": {"this_property": ["HSE06 single point with band energies (6 atoms, 36 k-points, bands at 5 k-points): 21 s on 16 vCPUs (Intel Xeon).", "r²SCAN+rVV10 single point with independent-particle optics (6 atoms, 80 k-points, 40-point k-mesh for the optics, 89 bands, k·p interpolation between the k-points): 91 s on 4 vCPUs (Intel Xeon).", "r²SCAN+rVV10 single point with independent-particle optics (6 atoms, 80 k-points, 1 k-point for the optics, 14 empty bands): 51 s on 4 vCPUs (Intel Xeon).", "Together these used 15 vCPU-minutes."]}}